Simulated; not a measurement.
{"formula": "BiMnO3", "space_group": "Cc", "property": "orbital make-up of the electronic states", "method": {"name": "r²SCAN+U (U = 1.7 eV on Mn), with Löwdin's projections of the states", "program": "our DFT code", "known_error": "In our tests on eleven compounds of Cr to Ni, VASP's U, which acts on other orbitals than our DFT code's, gave the d states 1 to 9 points more of the valence edge, in one made the lowest empty state another band's, and moved the d states' centre up by up to 0.4 eV and the anion's p down by up to 0.6 in the five where those were compared, while another choice of orbitals often changes a share by 10 to 60% of itself."}, "notes": ["Our DFT code projects the states on free atoms' orbitals, made orthogonal by Löwdin's method, and our own script averages over energy, so counts and shares are approximate.", "A shell's centre is the mean energy of the middle 80% of its filled states, over all its element's atoms, and its marks are the means around their 10% and 90% points. Its count includes its share of the bonds, so a formally empty shell has one too.", "What a shell has below the lowest energy that is counted, as in the 2s bands of N, O and F, is left out, so its count can be short.", "Energies are from the Fermi level, and states are counted down to −12 eV, or −17 for Bi 6s. A shell may have gaps between its marks, so its centre is a mean and needn't be a level. Weight in a distant band can pull a mark far out, and the centre too.", "The U lowers the filled states of the shell that it acts on and raises the empty ones, so these figures depend on its size.", "Densities of states are of both spins, and are converged to about 5%, except beside narrow peaks and in dips. Those at the Fermi level are averaged over about 0.1 eV, so beside a steep edge they take in its tail.", "The rest of the states lies in shells that aren't named, such as most elements' outer s, or in no orbital, as between the atoms. Most metals' empty p shells aren't projected on, so their neighbours' counts and shares take in part of that weight.", "These states are calculated without spin–orbit coupling, which would split Bi 6p.", "The remaining notes are on the crystal's structure and ground state.", "A crystal with this formula and space group has been made, but this one began from another, predicted structure, and needn't have the same arrangement of atoms.", "r²SCAN+U can choose the wrong magnetic order, or give one to a crystal that really has none."], "caution": "The crystal's structure or ground state is in some doubt; see the notes after the results.", "structure": {"cell": {"a": 9.673, "b": 5.57, "c": 5.66, "beta": 125.42}, "sites": [["Bi", "4a", 0, 0.249, 0], ["Mn", "4a", 0.2195, 0.2502, 0.6551], ["O", "4a", 0.1712, 0.0114, 0.8762], ["O", "4a", 0.237, 0.4616, 0.3632], ["O", "4a", 0.4669, 0.1846, 0.8668]], "relaxed_in": "r²SCAN+U (U = 1.7 eV on Mn)", "starting_structure": "a calculated one from the Alexandria database"}, "values": {"filled_shells": {"Bi 6s": {"electrons_per_atom": 1.8, "centre_eV": -9.75, "lower_mark_eV": -11.2, "upper_mark_eV": -2.5}, "Bi 6p": {"electrons_per_atom": 1.3, "centre_eV": -4.92, "lower_mark_eV": -6.7, "upper_mark_eV": -2.6}, "Mn 3d": {"electrons_per_atom": 4.9, "centre_eV": -4.27, "lower_mark_eV": -6.5, "upper_mark_eV": -1.5}, "O 2p": {"electrons_per_atom": 5.0, "centre_eV": -4.1, "lower_mark_eV": -6.5, "upper_mark_eV": -1.9}}, "states_at_the_fermi_level_per_eV_per_atom": 0.072, "mean_states_per_eV_per_atom_in_ranges_from_the_fermi_level": {"−1.5 to 0 eV": 0.16, "−0.3 to 0 eV": 0.13, "0 to 0.3 eV": 0.068, "0 to 1.5 eV": 0.11}, "shares_at_the_fermi_level_percent": {"Mn 3d": 46, "O 2p": 45, "Bi 6p": 2, "the rest": 7}, "states_at_the_fermi_level_per_eV_per_atom_of_its_element": {"Bi 6s": 0.002, "Bi 6p": 0.006, "Mn 3d": 0.17, "O 2p": 0.054}}, "ground_state": {"method": "r²SCAN+U", "program": "our DFT code", "energy_above_hull_meV_per_atom": 28, "magnetic_order": "ferromagnetic", "kind_of_order_is_decided_in_this_method": false}, "notes_on_the_results": {"notes": ["Within 1.5 eV of the Fermi level the density of states, per eV and atom and averaged over about 0.1 eV, is highest (0.53) at the lower end of that range. Within 1.5 eV of the Fermi level it is lowest (0.056) at +0.10 eV.", "The remaining notes are on the crystal's structure and ground state.", "Another structure of this formula, one from the Materials Project in space group C2/c, lies 6 meV per atom below the crystal.", "The electrons with a U may settle in several states, and this is the lowest that a search found in this cell.", "The crystal comes out as a metal with its U, which suits insulators: a U favours moments, and an order of charges or orbitals that would open a gap can be missed."]}, "run_times": {"this_property": ["Our DFT code, r²SCAN+U single point with density of states (10 atoms, 8×8×8 k-mesh, 15×15×15 k-mesh for the density of states, spin-polarised): 4.3 min on 16 vCPUs (Intel Xeon)."]}}